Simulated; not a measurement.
{"formula": "W5RhIr6", "space_group": "Immm", "property": "Mössbauer parameters", "of": {"nucleus": "193Ir"}, "method": {"name": "r²SCAN", "program": "dft", "known_error": "These runs use's own PAW data, which differ from the ground state's."}, "notes": ["Spin–orbit coupling is left out, which can move the gradients at and beside W and Ir. In our tests it moved some heavy elements' by next to nothing, and Bi's in Bi₂Se₃ by over half."], "caution": "Some of these results are doubtful; see the notes after them.", "values": {"sites": {"Ir1": {"isomer_shift_mm_per_s": 0.74, "quadrupole_splitting_mm_per_s": 0.39, "Vzz_1e21_V_per_m2": 2.38, "asymmetry": 0.63, "Vzz_axis": "along c"}, "Ir2": {"isomer_shift_mm_per_s": 0.74, "quadrupole_splitting_mm_per_s": -0.54, "Vzz_1e21_V_per_m2": -3.51, "asymmetry": 0.07, "Vzz_axis": "at 17° to its shortest bond (to W)"}}, "mean_isomer_shift_mm_per_s": 0.74}, "structure": {"cell": {"a": 3.897, "b": 7.773, "c": 11.67}, "sites": [["W", "2a", 0, 0, 0], ["W", "4i", 0, 0, 0.3326], ["W", "4j", 0.5, 0, 0.1661], ["Rh", "2d", 0.5, 0, 0.5], ["Ir", "4h", 0, 0.2527, 0.5], ["Ir", "8l", 0, 0.2508, 0.1667]], "relaxed_in": "r²SCAN", "starting_structure": "a calculated one from the Alexandria database"}, "ground_state": {"method": "r²SCAN", "program": "dft", "energy_above_hull_meV_per_atom": 49, "magnetic_order": "none"}, "notes_on_the_results": {"notes": ["The parameters are for atoms at rest. Velocities are for the γ ray of 73 keV. The splitting has the sign of eQVzz, for the ground level's tabulated quadrupole moment Q of +751 mb (Stone, IAEA, INDC(NDS)-0833, 2021). A site's number counts its element's sites in the structure's order.", "At Ir1, a coarser mesh of k-points changes the quadrupole splitting by 0.02 mm/s.", "At Ir2, a coarser mesh of k-points changes the quadrupole splitting by 0.03 mm/s.", "By Löwdin's projections in the DFT code, Ir1's d orbitals hold 7.88 electrons, and dxy + dx²−y² − (dxz + dyz)/2 − dz² is +0.01, with z along the axis of Vzz; Ir2's d orbitals hold 7.87 electrons, and dxy + dx²−y² − (dxz + dyz)/2 − dz² is 0.00, with z along the axis of Vzz. These counts move charge from anions to cations, so they compare only between sites with like neighbours, and to about 0.03 electron. A positive imbalance makes Vzz more positive, but uneven p orbitals, which aren't counted, often outweigh it.", "The isomer shift is against Ir metal, from the density at the nucleus by a straight line that is fitted to the measured shifts of 7 sites. So few sites make the known error itself unsure, and five of them are complex ions, which we calculated in salts of our own choice."]}, "run_times": {"this_property": ["r²SCAN single point with electric field gradients (12 atoms, 1,080 k-points): 84 s on 4 vCPUs (Intel Xeon).", "r²SCAN single point with electric field gradients on a coarser k-mesh as a check (12 atoms, 540 k-points): 68 s on 4 vCPUs (Intel Xeon).", "r²SCAN single point (12 atoms, 540 k-points): 23 s on 16 vCPUs (Intel Xeon).", "Together these used 16 vCPU-minutes."]}}